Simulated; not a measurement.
{"formula": "Tl2PuO4", "space_group": "C2/m", "property": "magnetic ground state among collinear orders", "method": {"name": "r²SCAN+U (U = 1 eV on Pu)", "program": "dft", "known_error": "Our tests don't give its error for the magnetic order of a compound of Np or Pu, and it can choose the wrong order, or give one to a crystal that really has none."}, "notes": ["The moments are spins alone, and a site's is that within a sphere whose radius is about 0.4 of its atom's shortest bond.", "A label such as O2 counts that element's sites, in the structure's order.", "The values with spin–orbit coupling rest on a further run, with no atom moved and the spins started along c. All the others leave it out. A small change in an actinide's spin doesn't show that the coupling matters little.", "The moments on plutonium are the spins alone, without the orbital moment, which opposes the spin and is usually as large or larger. The real moments on plutonium, and their order, may be quite different, or they may vanish."], "caution": "Some of these results are doubtful; see the notes after them.", "values": {"magnetic_order": "antiferromagnetic", "kind_of_order_is_decided_in_this_method": true, "net_moment_μB_per_formula_unit": 0.0, "site_moments_μB": {"Pu": [1.78, -1.78], "O2": [0.11, -0.11]}, "with_spin_orbit": {"sizes_of_spin_moments_μB": {"Pu": 1.64}}, "without_it_on_the_same_k_points": {"sizes_of_spin_moments_μB": {"Pu": 1.78}}, "list_of_orders": [{"order": "the ground state's order (spins opposed in all of the Pu–Pu pairs at 4.41 Å, none at 6.23 Å and none at 7.31 Å)", "energy_meV_per_magnetic_atom": -10.3}, {"order": "spins opposed in all of the Pu–Pu pairs at 4.41 Å, none at 6.23 Å and all at 7.31 Å", "energy_meV_per_magnetic_atom": -10.2}, {"order": "spins opposed in half of the Pu–Pu pairs at 4.41 Å, half at 6.23 Å and all at 7.31 Å", "energy_meV_per_magnetic_atom": -5.3}, {"order": "spins opposed in half of the Pu–Pu pairs at 4.41 Å, all at 6.23 Å and all at 7.31 Å", "energy_meV_per_magnetic_atom": -4.9}, {"order": "parallel spins", "energy_meV_per_magnetic_atom": 0}]}, "structure": {"cell": {"a": 6.226, "b": 6.228, "c": 7.314, "beta": 110.97}, "sites": [["Tl", "4i", 0.3741, 0, 0.7159], ["Pu", "2a", 0, 0, 0], ["O", "4e", 0.25, 0.25, 0], ["O", "4i", 0.1017, 0, 0.2691]], "relaxed_in": "r²SCAN+U (U = 1 eV on Pu)", "starting_structure": "a calculated one, made by putting other elements into a structure from the Materials Project or the Crystallography Open Database and relaxing it with the learned potential PET-OMat"}, "ground_state": {"method": "r²SCAN+U", "program": "dft", "energy_above_hull_meV_per_atom": 141}, "notes_on_the_results": {"notes": ["By their coarse meshes of k-points, the list's energies can be several meV off.", "The crystal's relaxation began in space group I4/mmm with 7 atoms in the primitive cell, and didn't keep that symmetry.", "Spins are opposed in all of the Pu–Pu pairs at 4.40 Å and in none at 6.23 Å. The spins form alternating (010) layers, 3.1 Å apart. In the usual tetragonal axes of the undistorted crystal, they are (110) layers. The pairs that O bridges at over 140° are Pu–O–Pu at 4.40 Å (180°), all opposed.", "This is the lowest state found from eight collinear starts. The list's distances and energies, per Pu, are from rougher runs with fewer k-points, on the structure relaxed from parallel spins. With the two compared states relaxed and with the full k-points, this state lies 10.2 meV per Pu below parallel spins. The list leaves out further states, from −4.8 up.", "The electrons with a U may settle in several states, and this is the lowest that a search found in this cell. The orbitals with a U have less symmetry than the starting structure, and the atoms were free to follow. An order of f orbitals can distort a crystal far more here than it really does."]}}